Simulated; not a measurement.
{"formula": "CsGaHP3O10", "space_group": "P2/c", "property": "effective masses", "method": {"name": "r²SCAN without spin–orbit coupling or phonons, as the bare bands' conductivity masses, averaged over each edge's carriers at 300 K", "program": "The DFT code and BoltzTraP2 26.3.1", "known_error": "We have no test on bands as narrow as its holes', whose masses depend strongly on the functional, and whose real carriers often hop as small polarons, while in our tests the electrons' masses of 12 semiconductors were 8% off HSE06's."}, "notes": ["A carrier's mass is the harmonic mean over directions.", "The distance to the next band is the least at one k-point, among the states within 0.1 eV of the edge.", "A density-of-states mass gives the effective density of states at 300 K, and can lie under the conductivity mass where a band isn't parabolic.", "The remaining notes are on the crystal's structure and ground state.", "The gap in r²SCAN is typically 20 to 30% too narrow, by our tests."], "values": {"electron_mass_mₑ": 0.52, "electron_masses_by_direction_mₑ": {"at 6° from [10−1]": 0.5, "along b": 0.51, "at 21° from the normal to the bc plane": 0.57}, "electron_density_of_states_mass_mₑ": 0.52, "effective_density_of_conduction_states_at_300_K_per_cm3": 9.3e+18, "conduction_bottom_at": "Γ", "distance_to_the_next_conduction_band_eV": 1.11, "hole_mass_mₑ": 3.3, "hole_masses_by_direction_mₑ": {"at 4° from [101]": 2.8, "along b": 3.4, "at 15° from [10−1]": 3.9}, "hole_density_of_states_mass_mₑ": 2.8, "effective_density_of_valence_states_at_300_K_per_cm3": 1.1e+20, "valence_top_at": "Γ", "distance_to_the_next_valence_band_eV": 0.05}, "structure": {"cell": {"a": 8.82, "b": 4.989, "c": 11.838, "beta": 117.06}, "sites": [["Cs", "2e", 0, 0.4893, 0.25], ["Ga", "2b", 0.5, 0.5, 0], ["H", "2a", 0, 0, 0], ["P", "2f", 0.5, 0.2609, 0.25], ["P", "4g", 0.2771, 0.0003, 0.0058], ["O", "4g", 0.0868, 0.0569, 0.9506], ["O", "4g", 0.3081, 0.2948, 0.496], ["O", "4g", 0.3552, 0.185, 0.9455], ["O", "4g", 0.3563, 0.0659, 0.1559], ["O", "4g", 0.4226, 0.4146, 0.3195]], "relaxed_in": "r²SCAN", "starting_structure": "a measured one from the Crystallography Open Database"}, "ground_state": {"method": "r²SCAN", "program": "dft", "energy_above_hull_meV_per_atom": 0, "magnetic_order": "none"}, "run_times": {"this_property": ["r²SCAN single point with band energies, 5 runs (32 atoms, 24 k-points): from 12 s (bands at 39 k-points) to 39 s (bands at 320 k-points) on 16 vCPUs (AMD EPYC), summing to 2.3 min.", "BoltzTraP2, band interpolation and Boltzmann transport (32 atoms, 7 bands, 333 irreducible k-points): 4 s on 4 vCPUs (AMD EPYC).", "Together these used 37 vCPU-minutes."]}}